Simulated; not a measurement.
{"formula": "La3ScO", "space_group": "Pm-3m", "property": "optical response and colour of a metal", "method": {"name": "r²SCAN+rVV10", "program": "dft", "known_error": "In our tests on 21 metals, its reflectance near 633 nm missed the measured one by 4 percentage points in the median, but by 19 to 28 in copper, TiN and AuAl₂, and in an earlier test by 38 in VN."}, "notes": ["The spectrum is that of independent particles, without local fields or spin–orbit coupling. The free electrons' damping isn't calculated, but taken as 0.1 eV. The transitions between bands are smeared by 0.1 eV, and their lifetimes, which would smooth peaks and dips, are left out.", "A reflectance is a flat surface's at normal incidence, and the colour is that of its mirror reflection in daylight. They and ε are means over polarisations. The film is free-standing and has that mean ε, and the sunlight is AM1.5G. The sphere is far smaller than the wavelength, and a value for a range is a mean over photon energy. The dip is the lowest clear local minimum from 390 to 750 nm, and its place is only rough.", "r²SCAN+rVV10 misplaces the f levels of La, so the transitions from or to them are unreliable.", "The lowest plasmon is taken as the first energy at which ε₁ rises through zero with an ε₂ under 2, or under 5 if that zero is sharp. The strongest peak of energy loss can lie far higher."], "structure": {"cell": {"a": 5.102}, "sites": [["La", "3c", 0, 0.5, 0.5], ["Sc", "1a", 0, 0, 0], ["O", "1b", 0.5, 0.5, 0.5]], "relaxed_in": "r²SCAN+rVV10", "starting_structure": "a calculated one from the Alexandria database"}, "values": {"unscreened_plasma_energy_of_free_electrons_eV": 4.27, "lowest_plasmon_eV": 7.85, "interband_onset_eV": null, "reflectance_percent": {"450 nm": 65, "550 nm": 70, "633 nm": 71, "650 nm": 70}, "permittivity_at_633_nm": {"ε1": -15, "ε2": 21}, "dip_in_reflectance": {"wavelength_nm": 740, "reflectance_percent": 64}, "interband_ε2": {"0.5 eV": 59, "0.75 eV": 46, "1 eV": 37, "1.25 eV": 34, "1.5 eV": 27, "2 eV": 19, "3 eV": 6.1, "5 eV": 3.6}, "plasmonic_quality_−ε1/ε2_at_633_nm": 0.71, "colour_CIELAB": {"L*": 87, "a*": 0, "b*": 3, "C*": 3}, "sunlight_absorbed_by_an_opaque_piece_percent": 32, "daylight_through_a_10_nm_film_percent": 25, "absorption_of_a_small_sphere_in_water_um2_per_um3": {"400 to 700 nm": 19, "700 to 1350 nm": 4.5}, "mean_interband_ε2_from_800_to_2500_nm": 39}, "ground_state": {"method": "r²SCAN+rVV10", "program": "dft", "energy_above_hull_meV_per_atom": 55, "magnetic_order": "none"}, "notes_on_the_results": {"notes": ["The mean ε₁ first rises through zero at 6.48 eV, but with an ε₂ of 2.7 that is too damped to count as a plasmon. With such a loss a zero counts only if its width is under a fifth of its energy, and this one's width is 2.65 eV. The lowest zero that is sharp, or has little loss, is the plasmon at 7.85 eV.", "Up to 8 eV, the mean ε₂ of the transitions between bands has a local peak of 3.1 at 6.8 eV. It is already over 1 at 0.3 eV, the lowest energy that is looked at, so no onset is given. A clear window, in which it stays under 1 just above the plasmon, is looked for only where the plasmon lies under 5 eV.", "The absorption of a small sphere of it in water has no strong, clear peak between 0.5 and 5 eV, but rises to 126 μm² per μm³ by 5 eV. The sphere's plasmon needs ε₁ near −3.5 and a small ε₂."]}, "run_times": {"this_property": ["r²SCAN+rVV10 single point with independent-particle optics (5 atoms, 500 k-points, 78 empty bands): 2.0 min on 4 vCPUs (AMD EPYC)."]}}